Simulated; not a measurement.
{"formula": "Fe6BP", "space_group": "C2", "property": "magnetic ground state among collinear orders", "method": {"name": "r²SCAN", "program": "dft", "known_error": "On metals of V to Ni other than oxides and halides in our tests, it told rightly whether a magnet has a net moment or is an antiferromagnet in 82 of 96, made strong magnets' net moments 14% too large on average, and gave moments to 13 of 22 that have no magnetic order. Its competing phases and elements may have used any of our builds. Put on one zero, their energies agreed within 0.13 meV per atom in nine of ten, but about one magnetic run in fifty ended in another state."}, "notes": ["The moments are spins alone, and a site's is that within a sphere whose radius is about 0.4 of its atom's shortest bond.", "A label such as Fe1 counts that element's sites, in the structure's order.", "Moments that are too large can reverse the polarisation's sign, as they do in iron.", "r²SCAN puts the magnetic metals Cr, Fe and Co too low in energy beside many of their compounds, so one that has been made can seem unstable, most of all where that element is among its competing phases.", "In our tests r²SCAN made most magnetic metals' net moments too large, a few by over half. A weak moment can be several times too large, and even a large one may not be real."], "caution": "Some of these results are doubtful; see the notes after them.", "values": {"magnetic_order": "ferromagnetic", "kind_of_order_is_decided_in_this_method": true, "net_moment_μB_per_formula_unit": 14.47, "magnetisation_T": 1.98, "site_moments_μB": {"Fe1": 2.33, "Fe2": 2.71, "Fe3": 2.68, "Fe4": 2.22, "Fe5": 2.5, "Fe6": 2.59, "B": -0.22, "P": -0.08}, "spin_polarisation_at_fermi_level_percent": -46, "list_of_orders": [{"order": "parallel spins", "energy_meV_per_magnetic_atom": 0}, {"order": "spins opposed in none of the Fe3–Fe3 pairs at 2.37 Å, none of the Fe1–Fe5 pairs at 2.41 Å, all of the Fe1–Fe1 pairs at 2.46 Å, all of the Fe6–Fe6 pairs at 2.51 Å and none of the Fe4–Fe5 pairs at 2.54 Å", "energy_meV_per_magnetic_atom": 73}, {"order": "spins opposed in none of the Fe3–Fe3 pairs at 2.37 Å, none of the Fe1–Fe5 pairs at 2.41 Å, all of the Fe1–Fe1 pairs at 2.46 Å, none of the Fe6–Fe6 pairs at 2.51 Å and all of the Fe4–Fe5 pairs at 2.54 Å", "energy_meV_per_magnetic_atom": 80}, {"order": "spins opposed in all of the Fe3–Fe3 pairs at 2.37 Å, none of the Fe1–Fe5 pairs at 2.41 Å, none of the Fe1–Fe1 pairs at 2.46 Å, none of the Fe6–Fe6 pairs at 2.51 Å and none of the Fe4–Fe5 pairs at 2.54 Å", "energy_meV_per_magnetic_atom": 105}]}, "structure": {"cell": {"a": 12.445, "b": 4.327, "c": 8.534, "beta": 132}, "sites": [["Fe", "4c", 0.0229, 0, 0.3802], ["Fe", "4c", 0.082, 0.2512, 0.97], ["Fe", "4c", 0.0955, 0.763, 0.1858], ["Fe", "4c", 0.1345, 0.4933, 0.6509], ["Fe", "4c", 0.1707, 0.7536, 0.9507], ["Fe", "4c", 0.2049, 0.259, 0.3995], ["B", "4c", 0.027, 0.5106, 0.3227], ["P", "4c", 0.2112, 0.9972, 0.7421]], "relaxed_in": "r²SCAN", "starting_structure": "a calculated one from the Materials Project"}, "ground_state": {"method": "r²SCAN", "program": "dft", "energy_above_hull_meV_per_atom": 21}, "notes_on_the_results": {"notes": ["By their coarse meshes of k-points, the list's energies can be several meV off.", "The polarisation is averaged over about 0.1 eV, and is negative since it favours the minority spin.", "This is the lowest state found from 55 collinear starts. The list's distances and energies, per Fe, are from rougher runs with fewer k-points, on the structure relaxed from parallel spins. With the two compared states relaxed and with the full k-points, the best other state lies 62 meV per Fe higher. The list leaves out further states, from +91 up."]}}